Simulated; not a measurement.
{"formula": "NiCO4", "space_group": "P2_1", "property": "band gap", "method": {"name": "HSE06, without phonons or spin–orbit coupling", "program": "dft", "known_error": "In our tests on 44 magnetic insulators of 3d metals, HSE06 missed the measured gap, mostly an edge of absorption, by 0.7 eV on average, and was usually too wide."}, "notes": ["The least direct gap is taken within one spin.", "Excitations within a partly filled d shell can absorb light far below this gap.", "The remaining notes are on the crystal's structure and ground state.", "r²SCAN+U can choose the wrong magnetic order, or give one to a crystal that really has none."], "caution": "The crystal's structure or ground state is in some doubt; see the notes after the results.", "values": {"band_gap_eV": 3.48, "gap_type": "between opposite spins", "valence_top_at": "Γ", "conduction_bottom_at": "Γ", "least_direct_gap_eV": 3.52, "least_direct_gap_at": "Γ", "sizes_of_the_largest_moments_within_atomic_spheres_μB": {"Ni": 1.71, "O": 0.58}}, "structure": {"cell": {"a": 3.093, "b": 8.851, "c": 9.189, "beta": 90.71}, "sites": [["Ni", "2a", 0.109, 0, 0.3778], ["Ni", "2a", 0.1116, 0.8595, 0.8722], ["C", "2a", 0.3029, 0.3209, 0.4055], ["C", "2a", 0.3064, 0.5303, 0.9024], ["O", "2a", 0.0515, 0.7164, 0.2334], ["O", "2a", 0.1187, 0.2068, 0.4572], ["O", "2a", 0.1302, 0.6488, 0.946], ["O", "2a", 0.1356, 0.0982, 0.7537], ["O", "2a", 0.3783, 0.4195, 0.9931], ["O", "2a", 0.3791, 0.4373, 0.4884], ["O", "2a", 0.3902, 0.3306, 0.268], ["O", "2a", 0.391, 0.5068, 0.7654]], "relaxed_in": "r²SCAN+U (U = 2.4 eV on Ni)", "starting_structure": "a calculated one from the Alexandria database"}, "ground_state": {"method": "r²SCAN+U", "program": "dft", "energy_above_hull_meV_per_atom": 106, "band_gap_eV": 1.95, "magnetic_order": "ferrimagnetic"}, "notes_on_the_results": {"notes": ["The valence top is in the majority spin, and the conduction bottom in the other.", "The remaining notes are on the crystal's structure and ground state.", "The crystal's relaxation began in space group P2_1/c with 24 atoms in the primitive cell, and didn't keep that symmetry.", "The crystal holds O₂ or O₃ units that are hardly reduced. They gain from oxygen's fitted energy without having reacted, so it looks more stable than it is."]}, "run_times": {"this_property": ["HSE06 single point with band energies (24 atoms, 45 k-points, bands at 11 k-points, spin-polarised): 3.0 min on 16 vCPUs (AMD EPYC)."]}}